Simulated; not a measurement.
{"formula": "ScPt2Cu", "space_group": "I4/mmm", "property": "Bader charges", "method": {"name": "r²SCAN, with Bader's analysis of the density", "program": "our DFT code", "known_error": "In our tests on over 100 crystals, our DFT code's and VASP's mean charges of an element differed by 0.01 e in the median, and by about 0.3 e at most, in perchlorates, where our DFT code's match a calculation with all the electrons."}, "notes": ["A Bader charge is not an oxidation state: in a salt it's usually smaller, and in an alloy it also counts how the atoms share the space.", "Our own script averages the atoms' charges, and gives any maximum of the density on a bond between two like atoms of a non-metal or metalloid to those atoms.", "Electrons between the atoms, as in an electride, count as an atom's unless the density has a maximum there.", "The values leave out spin–orbit coupling."], "structure": {"cell": {"a": 4.029, "c": 7.509}, "sites": [["Sc", "2a", 0, 0, 0], ["Pt", "4d", 0, 0.5, 0.25], ["Cu", "2b", 0, 0, 0.5]], "relaxed_in": "r²SCAN", "starting_structure": "a calculated one from the Alexandria database"}, "values": {"mean_charges_e": {"Sc": 1.68, "Pt": -0.91, "Cu": 0.13}, "mean_basin_volumes_Å3": {"Sc": 9.3, "Pt": 19.9, "Cu": 12.0}}, "ground_state": {"method": "r²SCAN", "program": "our DFT code", "energy_above_hull_meV_per_atom": 38, "magnetic_order": "none"}, "notes_on_the_results": {"notes": ["The remaining notes are on the crystal's structure and ground state.", "The crystal lies 38 meV per atom above another structure of this formula, one from OQMD in space group P4/mmm."]}, "run_times": {"this_property": ["Our DFT code, r²SCAN single point with Bader charges (4 atoms, 3,456 k-points): 19 s on 4 vCPUs (AMD EPYC)."]}}